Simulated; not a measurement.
{"formula": "FeAlAm3S7", "space_group": "P6_3", "property": "Bader charges", "method": {"name": "r²SCAN, with Bader's analysis of the density", "program": "our DFT code", "known_error": "In our tests on over 100 crystals, our DFT code's and VASP's mean charges of an element differed by 0.01 e in the median, and by about 0.3 e at most, in perchlorates, where our DFT code's match a calculation with all the electrons."}, "notes": ["Sites are numbered by element in the order of the structure's list, and are given only where an element's atoms differ by 0.05 e or more.", "A Bader charge is not an oxidation state: in a salt it's usually smaller, and in an alloy it also counts how the atoms share the space.", "Our own script averages the atoms' charges, and gives any maximum of the density on a bond between two like atoms of a non-metal or metalloid to those atoms.", "Electrons between the atoms, as in an electride, count as an atom's unless the density has a maximum there.", "The values leave out spin–orbit coupling.", "The remaining notes are on the crystal's structure and ground state.", "Nearly all the compounds of Am from which the hull is built are copies of like elements' compounds, so a missing competing phase is likelier than usual.", "A partly filled 5f shell has several states in r²SCAN, and a calculation can end in one that is up to 0.1 eV per atom above the lowest, with another gap and another ranking of the magnetic orders. In our tests against measurement, r²SCAN bound trivalent americium too weakly, by about 0.8 eV for each Am atom, and tetravalent by 0.4. So it can make americium divalent where it really isn't.", "The ground state's moments on americium are the spins alone, without the orbital moments that spin–orbit coupling brings. In trivalent americium, the usual kind, the orbital moment cancels the spin, so americium may really have no moment.", "r²SCAN puts the filled 5f levels of americium too high and the empty ones too low, which can close a gap, and then makes its magnetic order unreliable.", "Without a U, r²SCAN can turn an insulating sulfide or selenide with moments into a metal, as r²SCAN did GaV₄S₈ in our tests, though most such metals had no gap in HSE06 either.", "r²SCAN can give a metal moments that are too large, or that the real one lacks, and can choose the wrong order."], "caution": "The crystal's structure or ground state is in some doubt; see the notes after the results.", "values": {"mean_charges_e": {"Fe": 1.21, "Al": 2.35, "Am": 1.76, "S": -1.26}, "charges_of_unlike_sites_e": {"S1": -1.37, "S2": -1.35, "S3": -1.14}, "mean_basin_volumes_Å3": {"Fe": 10.2, "Al": 4.9, "Am": 20.2, "S": 26.5}}, "structure": {"cell": {"a": 9.887, "c": 6.173}, "sites": [["Fe", "2a", 0, 0, 0], ["Al", "2b", "1/3", "2/3", 0.1107], ["Am", "6c", 0.1433, 0.3795, 0.6842], ["S", "2b", "1/3", "2/3", 0.4713], ["S", "6c", 0.0966, 0.5786, 0.963], ["S", "6c", 0.0928, 0.2288, 0.2701]], "relaxed_in": "r²SCAN", "starting_structure": "a guess, made by putting other elements into another crystal's structure, with its cell estimated from like compounds, by learned potentials and a fit to DFT's volumes"}, "ground_state": {"method": "r²SCAN", "program": "our DFT code", "energy_above_hull_meV_per_atom": 12, "magnetic_order": "ferrimagnetic"}, "notes_on_the_results": {"notes": ["The remaining notes are on the crystal's structure and ground state.", "Spin–orbit coupling takes the ground state's density of states at the Fermi level from 0.63 to 0.82 per eV per atom. So large a change may come from a sharp peak, and is then unreliable."]}, "run_times": {"this_property": ["Our DFT code, r²SCAN single point with Bader charges (24 atoms, 200 k-points, spin-polarised): 2.4 min on 16 vCPUs (Intel Xeon)."]}}